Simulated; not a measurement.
{"formula": "C6H6BBrO2", "space_group": "P-1", "property": "effective masses", "method": {"name": "r²SCAN+rVV10 without spin–orbit coupling or phonons, as the bare bands' conductivity masses, averaged over each edge's carriers at 300 K", "program": "The DFT code and BoltzTraP2 26.3.1"}, "notes": ["A carrier's mass is the harmonic mean over directions.", "The distance to the next band is the least at one k-point, among the states within 0.1 eV of the edge.", "Values are capped at 50 mₑ. A heavier mass is only rough, and the interpolation's noise can make it far too light.", "Coordinates of k are in the reciprocal axes of the conventional cell.", "The remaining notes are on the crystal's structure and ground state.", "In a crystal of molecules, the gap in r²SCAN+rVV10 was typically 35 to 45% narrower than by G₀W₀ in our tests."], "structure": {"cell": {"a": 4.863, "b": 6.94, "c": 10.387, "alpha": 96.93, "beta": 90.74, "gamma": 96.29}, "sites": [["C", "2i", 0.0171, 0.3959, 0.3017], ["C", "2i", 0.0375, 0.7355, 0.1758], ["C", "2i", 0.1582, 0.4228, 0.864], ["C", "2i", 0.1628, 0.5888, 0.8016], ["C", "2i", 0.2159, 0.5572, 0.3362], ["C", "2i", 0.2283, 0.724, 0.2744], ["H", "2i", 0.041, 0.8658, 0.1275], ["H", "2i", 0.2355, 0.0835, 0.4957], ["H", "2i", 0.3021, 0.4166, 0.9433], ["H", "2i", 0.3648, 0.5496, 0.4137], ["H", "2i", 0.3947, 0.8499, 0.6083], ["H", "2i", 0.3876, 0.844, 0.3023], ["B", "2i", 0.0158, 0.2206, 0.3834], ["O", "2i", 0.2168, 0.896, 0.59], ["O", "2i", 0.2604, 0.1855, 0.4371], ["Br", "2i", 0.4172, 0.8084, 0.8725]], "relaxed_in": "r²SCAN+rVV10", "starting_structure": "a measured one from the Crystallography Open Database"}, "values": {"electron_mass_mₑ": 4.9, "electron_masses_by_direction_mₑ": {"at 20° from the normal to the bc plane": 3.2, "at 25° from b": 4.8, "at 10° from [111]": 12}, "electron_density_of_states_mass_mₑ": 6.5, "effective_density_of_conduction_states_at_300_K_per_cm3": 4.1e+20, "conduction_bottom_at": "near k = (−0.48, 0.42, 0.26)", "distance_to_the_next_conduction_band_eV": 0.01, "hole_mass_mₑ": 4.4, "hole_masses_by_direction_mₑ": {"along a": 1.6, "at 13° from [011]": 34, "at 10° from [01−1]": "over 50"}, "hole_density_of_states_mass_mₑ": 7.9, "effective_density_of_valence_states_at_300_K_per_cm3": 5.6e+20, "valence_top_at": "zone-boundary point k = (0.5, −0.5, 0.5)", "distance_to_the_next_valence_band_eV": 0.07}, "ground_state": {"method": "r²SCAN+rVV10", "program": "dft", "energy_above_hull_meV_per_atom": 187, "magnetic_order": "none"}, "notes_on_the_results": {"notes": ["The conduction band comes within 0.02 eV of its bottom at the zone-boundary point k = (0.5, −0.5, 0.5) too.", "Holes, whose edge lies at the zone-boundary point k = (0.5, −0.5, 0.5): 1.58 mₑ along a, 34.5 at 13° from [011] and 70 at 10° from [01−1], with a harmonic mean of 4.43. Their density-of-states mass, with all bands and valleys, is 7.88 mₑ. At the edge's own wavevector, the next band lies 0.22 eV lower. Among the states within 0.1 eV of the edge, that vertical distance falls to about 0.07 eV.", "The remaining notes are on the crystal's structure and ground state.", "Its volume ends 7% smaller than in the measured structure from which it began. The calculation leaves out thermal and zero-point expansion."], "on_the_method": {"known_error": "We have no test on crystals of molecules or on bands as narrow as its electrons' and holes', whose masses depend strongly on the functional, and whose real carriers often hop as small polarons."}}, "run_times": {"this_property": ["r²SCAN+rVV10 single point with band energies, 6 runs (32 atoms, 30 k-points): from 6 s (bands at 1 k-point) to 24 s (bands at 320 k-points) on 16 vCPUs (AMD EPYC), summing to 94 s.", "BoltzTraP2, band interpolation and Boltzmann transport (32 atoms, 7 bands, 601 irreducible k-points): 8 s on 4 vCPUs (AMD EPYC).", "Together these used 26 vCPU-minutes."]}}